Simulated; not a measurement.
{"formula": "Ca2Mg(PO4)2·2H2O", "space_group": "P-1", "property": "Seebeck coefficient against doping and temperature", "of": {"carriers": "electrons"}, "method": {"name": "Boltzmann equation at a constant relaxation time, on r²SCAN's bands with spin–orbit coupling", "program": "The DFT code and BoltzTraP2 26.3.1", "known_error": "In our only tests with gaps over 1 eV in r²SCAN, on three oxides and TiCoSb, whose gaps reach 2.2 eV, it fell short of all 14 measured coefficients, typically by a third."}, "notes": ["BoltzTraP2 interpolated the bands from 303 k-points that symmetry leaves distinct, and misses further points near the edges by about 1 meV.", "Each mass is that of one parabolic band with as many electrons and the same conductivity or Seebeck coefficient.", "The values without an axis are for grains of all orientations side by side. In so low a symmetry the axes are the conductivity's principal ones, which are found anew at each doping and temperature.", "While one sign of carrier conducts, the coefficient depends on how the relaxation time changes with energy, and not on its length. The second set of values has scattering in proportion to the density of states, which in doped crystals missed measurements by more, nearly always falling short, and sometimes had the wrong sign.", "The highest power factor is sought among the dopings of 10¹⁷ to 10²¹ per cm³ that give the coefficient the carriers' own sign, and leave the Fermi level within 0.5 eV of the gap.", "Doping only moves the Fermi level in the static crystal's bands, which is crude at 10²¹ per cm³. Phonon drag and polarons are left out, and whether the crystal can be so doped or so heated isn't calculated.", "The remaining notes are on the crystal's structure and ground state.", "The gap in r²SCAN is typically 20 to 30% too narrow, by our tests."], "caution": "Some of these results are doubtful; see the notes after them.", "values": {"net_doping_per_cm3": [1e+18, 1e+19, 1e+20, 1e+21], "seebeck_coefficient_microvolt_per_K": {"300 K": [-402, -211, -68, null], "600 K": [-492, -297, -123, null], "900 K": [-545, -348, -165, null]}, "seebeck_coefficient_with_scattering_by_density_of_states_microvolt_per_K": {"300 K": [-352, -168, -43, null], "600 K": [-443, -249, -85, null], "900 K": [-494, -298, -120, null]}, "seebeck_coefficient_by_axis_microvolt_per_K": {"best conducting": {"300 K": [-402, -212, -68, null], "600 K": [-493, -298, -124, null], "900 K": [-547, -350, -167, null]}, "second": {"300 K": [-402, -211, -68, null], "600 K": [-492, -297, -123, null], "900 K": [-545, -348, -164, null]}, "third": {"300 K": [-401, -211, -67, null], "600 K": [-491, -295, -122, null], "900 K": [-543, -346, -162, null]}}, "conductivity_over_relaxation_time_1e18_per_ohm_m_s": {"300 K": [0.056, 0.56, 5.4, null], "600 K": [0.055, 0.55, 5.3, null], "900 K": [0.053, 0.53, 5.1, null]}, "conductivity_over_relaxation_time_by_axis_1e18_per_ohm_m_s": {"best conducting": {"300 K": [0.059, 0.59, 5.7, null], "600 K": [0.058, 0.58, 5.6, null], "900 K": [0.056, 0.56, 5.5, null]}, "second": {"300 K": [0.059, 0.58, 5.6, null], "600 K": [0.057, 0.57, 5.5, null], "900 K": [0.055, 0.55, 5.3, null]}, "third": {"300 K": [0.051, 0.51, 4.8, null], "600 K": [0.049, 0.49, 4.7, null], "900 K": [0.047, 0.47, 4.5, null]}}, "fermi_level_above_the_conduction_band_bottom_eV": {"300 K": [-0.06, 0.01, 0.15, null], "600 K": [-0.17, -0.04, 0.14, null], "900 K": [-0.3, -0.12, 0.11, null]}, "conductivity_mass_in_electron_masses": {"300 K": [0.5, 0.5, 0.52, null], "600 K": [0.51, 0.52, 0.54, null], "900 K": [0.53, 0.53, 0.55, null]}, "seebeck_mass_in_electron_masses": {"300 K": [0.49, 0.49, 0.5, null], "600 K": [0.49, 0.5, 0.5, null], "900 K": [0.5, 0.5, 0.5, null]}, "highest_power_factor_over_relaxation_time_1e10_W_per_m_K2_s": {"300 K": 2.9, "600 K": 8.0, "900 K": 14}, "doping_at_that_power_factor_per_cm3": {"300 K": 3e+19, "600 K": 8e+19, "900 K": 1e+20}, "seebeck_coefficient_at_that_power_factor_microvolt_per_K": {"300 K": -131, "600 K": -135, "900 K": -141}, "gap_of_these_bands_eV": 6.35}, "structure": {"cell": {"a": 5.438, "b": 5.718, "c": 6.779, "alpha": 107.44, "beta": 97.22, "gamma": 108.65}, "sites": [["Ca", "2i", 0.3479, 0.6987, 0.2391], ["Mg", "1a", 0, 0, 0], ["H", "2i", 0.0803, 0.1698, 0.6831], ["H", "2i", 0.1457, 0.1231, 0.3974], ["P", "2i", 0.3359, 0.6658, 0.7559], ["O", "2i", 0.0686, 0.9497, 0.2779], ["O", "2i", 0.1063, 0.666, 0.8719], ["O", "2i", 0.2799, 0.3769, 0.6144], ["O", "2i", 0.3655, 0.8425, 0.6244], ["O", "2i", 0.4038, 0.2543, 0.0713]], "relaxed_in": "r²SCAN", "starting_structure": "a measured one from the Crystallography Open Database"}, "ground_state": {"method": "r²SCAN", "program": "dft", "energy_above_hull_meV_per_atom": 0, "magnetic_order": "none"}, "notes_on_the_results": {"notes": ["The bands have a gap of 6.35 eV, against a gap of 6.35 eV without spin–orbit coupling.", "Within 0.3 eV of their bottom, the conduction bands have minima at Γ (one valley).", "A null Seebeck coefficient at one doping is where the Fermi level would lie over 0.5 eV beyond the gap, which wasn't calculated."]}, "run_times": {"this_property": ["r²SCAN+SOC single point with band energies, 3 runs (19 atoms, 60 k-points): from 18 s (bands at 71 k-points) to 31 s (bands at 166 k-points) on 16 vCPUs (AMD EPYC), summing to 69 s.", "BoltzTraP2, band interpolation and Boltzmann transport (19 atoms, 9 bands, 303 irreducible k-points): 10 s on 4 vCPUs (AMD EPYC).", "BoltzTraP2, band interpolation and search for valleys (19 atoms, 9 bands, 303 irreducible k-points): 7 s on 4 vCPUs (AMD EPYC).", "Together these used 20 vCPU-minutes."]}}